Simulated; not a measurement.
{"material": "CdSe₀.₀₆₂₅Te₀.₉₃₇₅/InAs₀.₁₂₅Sb₀.₈₇₅ on InAs₀.₁₂₅Sb₀.₈₇₅(110)", "family": "junctions between semiconductors of different families", "design": {"substrate": "InAs0.125Sb0.875", "face": "110", "first": "CdSe0.0625Te0.9375", "second": "InAs0.125Sb0.875"}, "junction": "CdSe₀.₀₆₂₅Te₀.₉₃₇₅/InAs₀.₁₂₅Sb₀.₈₇₅ on InAs₀.₁₂₅Sb₀.₈₇₅(110)", "substrate": "InAs0.125Sb0.875", "face": "110", "method": "VASP. Each layer is strained to the substrate's lattice and relaxed in r²SCAN+rVV10. Its band edges are HSE06's, plus the shift that spin–orbit coupling gives the valence edge in r²SCAN. A superlattice of the two, relaxed in r²SCAN, lines them up. An alloy's conduction edge is the centre of its lowest unfolded valley. Its valence edge comes from the centre of its cell's three top levels, split again by the standard three-band formula, with its parents' calculated splitting under this strain and the cell's own strength of spin–orbit coupling.", "check_against_measurements": {"summary": "Against 14 measured junctions between families, the barrier for holes missed by 0.38 eV on average and by up to 0.75. Ten have germanium or its tin alloy as one side, six of them from one laboratory, and all ten steps came out too large in size. Only two join a III–V to a II–VI, and both came out about 0.2 eV too small. The other two, with silicon and copper chloride, came out 0.6 eV too small, and silicon-rich layers were left out of these rules after that was seen. Ten were measured on (001), where the offset depends on the interface's make-up, and all were calculated on (110). Barriers for electrons missed by 0.34 on average, their changes were no better than predicting none, and the gaps weren't scored.", "properties": {"barrier for holes": {"bar": "missed, with values 0.38 eV off on average against a bar of 0.34, though its error in a change is 0.17 where predicting no change has 0.49", "least_change_taken_as_resolved": "0.65 eV"}}, "failed": {"barrier for electrons": "an error in a change of 0.34 eV, against a bar of 0.17 and 0.33 for predicting no change"}}, "limits": "The atoms are at rest and the interfaces abrupt. Each layer is taken as coherent and uniform, whether or not it could be grown so. This method's gaps are mostly too small, by up to about 0.3 eV in cubic III–V compounds, 0.5 in cubic II–VI ones and 0.9 in ZnO, so it can close a narrow gap that is really open. Real interfaces between families mix and dope each other, which is left out. Against the centre of the top levels in cells of 256 atoms, in r²SCAN without spin–orbit coupling, an alloy's valence edge was mostly within 0.04 eV, but up to 0.12 too low in alloys of very unlike anions, whose highest, partly localised level lay up to 0.18 above it. The small cell also mixes the valleys, so the conduction edge can lie 0.3 eV above the cell's lowest level, and is then uncertain by about 0.1. A layer has next to no gap, so its conduction edge is in doubt.", "definition": "A barrier is the step in energy that a carrier meets in passing from the first layer into the second, as the mean of the superlattice's two interfaces. For electrons it is the second layer's conduction edge less the first's, and for holes the first layer's valence edge less the second's.", "barriers_eV": {"HSE06": {"electrons": -0.56, "holes": -0.707}, "HSE06 with spin–orbit coupling": {"electrons": -0.56, "holes": -0.672}}, "alignment_as_calculated": "of no ordinary type, since a layer has next to no gap", "first_layer": {"material": "CdSe0.0625Te0.9375", "cell": "one special quasirandom structure of 32 atoms", "unstrained_a_by_Vegards_law_A": 6.502, "mean_strain_in_plane_percent": -0.46, "strain_along_growth_axis_percent": 0.46, "mean_tensile_stress_in_plane_GPa": -0.3, "mean_bond_lengths_A": {"Cd–Se": 2.682, "Cd–Te": 2.82}, "band_gap_eV": {"HSE06": 1.465, "HSE06 with spin–orbit coupling": 1.213}, "HSE06_valleys_above_conduction_edge_eV": {"Γ": [0.0], "L": [1.17, 1.17, 1.1, 1.1], "X": [1.83, 1.83, 1.78], "Δ": [1.87, 1.87, 1.82]}, "splitting_of_top_two_valence_bands_from_its_parents_under_this_strain_eV": 0.03, "small_cells_own_highest_level_above_the_valence_edge_eV": -0.001, "structure_before_relaxing": {"cell_A": [[9.153, 0.0, 0.0], [0.0, 12.944, 0.0], [0.0, 0.0, 9.221]], "symbols": ["Cd", "Se", "Cd", "Te", "Cd", "Te", "Cd", "Te", "Cd", "Te", "Cd", "Te", "Cd", "Te", "Cd", "Te", "Cd", "Te", "Cd", "Te", "Cd", "Te", "Cd", "Te", "Cd", "Te", "Cd", "Te", "Cd", "Te", "Cd", "Te"], "positions_A": [[0.0, 0.0, 1.153], [0.0, 1.618, 3.458], [2.288, 3.236, 3.458], [2.288, 4.854, 1.153], [0.0, 0.0, 5.763], [0.0, 1.618, 8.068], [2.288, 3.236, 8.068], [2.288, 4.854, 5.763], [0.0, 6.472, 1.153], [0.0, 8.09, 3.458], [2.288, 9.708, 3.458], [2.288, 11.326, 1.153], [0.0, 6.472, 5.763], [0.0, 8.09, 8.068], [2.288, 9.708, 8.068], [2.288, 11.326, 5.763], [4.576, 0.0, 1.153], [4.576, 1.618, 3.458], [6.865, 3.236, 3.458], [6.865, 4.854, 1.153], [4.576, 0.0, 5.763], [4.576, 1.618, 8.068], [6.865, 3.236, 8.068], [6.865, 4.854, 5.763], [4.576, 6.472, 1.153], [4.576, 8.09, 3.458], [6.865, 9.708, 3.458], [6.865, 11.326, 1.153], [4.576, 6.472, 5.763], [4.576, 8.09, 8.068], [6.865, 9.708, 8.068], [6.865, 11.326, 5.763]]}, "structure_after_relaxing": {"cell_A": [[9.153, 0.0, 0.0], [0.0, 12.944, 0.0], [0.0, 0.0, 9.237]], "symbols": ["Cd", "Se", "Cd", "Te", "Cd", "Te", "Cd", "Te", "Cd", "Te", "Cd", "Te", "Cd", "Te", "Cd", "Te", "Cd", "Te", "Cd", "Te", "Cd", "Te", "Cd", "Te", "Cd", "Te", "Cd", "Te", "Cd", "Te", "Cd", "Te"], "positions_A": [[-0.0, 0.093, 1.251], [-0.0, 1.613, 3.464], [2.192, 3.154, 3.464], [2.274, 4.817, 1.177], [0.0, 0.093, 5.677], [0.0, 1.599, 8.082], [2.282, 3.241, 8.082], [2.274, 4.817, 5.751], [-0.0, 6.473, 1.153], [0.0, 8.084, 3.464], [2.29, 9.718, 3.464], [2.265, 11.351, 1.169], [0.0, 6.473, 5.775], [-0.0, 8.088, 8.082], [2.28, 9.742, 8.082], [2.265, 11.351, 5.759], [4.576, 0.007, 1.16], [4.576, 1.624, 3.464], [6.961, 3.154, 3.464], [6.878, 4.817, 1.177], [4.576, 0.007, 5.767], [4.576, 1.612, 8.082], [6.871, 3.241, 8.082], [6.878, 4.817, 5.751], [4.576, 6.45, 1.162], [4.576, 8.08, 3.464], [6.863, 9.718, 3.464], [6.888, 11.351, 1.169], [4.576, 6.45, 5.765], [4.576, 8.085, 8.082], [6.873, 9.742, 8.082], [6.888, 11.351, 5.759]]}}, "second_layer": {"material": "InAs0.125Sb0.875", "cell": "one special quasirandom structure of 32 atoms", "unstrained_a_by_Vegards_law_A": 6.472, "mean_strain_in_plane_percent": 0.0, "strain_along_growth_axis_percent": 0.01, "mean_tensile_stress_in_plane_GPa": 0.0, "mean_bond_lengths_A": {"In–As": 2.684, "In–Sb": 2.821}, "band_gap_eV": {"HSE06": 0.199, "HSE06 with spin–orbit coupling": -0.019}, "HSE06_valleys_above_conduction_edge_eV": {"Γ": [0.0], "L": [0.86, 0.88, 0.88, 0.86], "Δ": [1.57, 1.57, 1.55], "X": [1.65, 1.65, 1.63]}, "splitting_of_top_two_valence_bands_from_its_parents_under_this_strain_eV": 0.0, "small_cells_own_highest_level_above_the_valence_edge_eV": 0.009, "structure_before_relaxing": {"cell_A": [[9.153, 0.0, 0.0], [0.0, 12.944, 0.0], [0.0, 0.0, 9.153]], "symbols": ["In", "As", "In", "Sb", "In", "Sb", "In", "As", "In", "Sb", "In", "Sb", "In", "Sb", "In", "Sb", "In", "Sb", "In", "Sb", "In", "Sb", "In", "Sb", "In", "Sb", "In", "Sb", "In", "Sb", "In", "Sb"], "positions_A": [[0.0, 0.0, 1.144], [0.0, 1.618, 3.432], [2.288, 3.236, 3.432], [2.288, 4.854, 1.144], [0.0, 0.0, 5.72], [0.0, 1.618, 8.009], [2.288, 3.236, 8.009], [2.288, 4.854, 5.72], [0.0, 6.472, 1.144], [0.0, 8.09, 3.432], [2.288, 9.708, 3.432], [2.288, 11.326, 1.144], [0.0, 6.472, 5.72], [0.0, 8.09, 8.009], [2.288, 9.708, 8.009], [2.288, 11.326, 5.72], [4.576, 0.0, 1.144], [4.576, 1.618, 3.432], [6.865, 3.236, 3.432], [6.865, 4.854, 1.144], [4.576, 0.0, 5.72], [4.576, 1.618, 8.009], [6.865, 3.236, 8.009], [6.865, 4.854, 5.72], [4.576, 6.472, 1.144], [4.576, 8.09, 3.432], [6.865, 9.708, 3.432], [6.865, 11.326, 1.144], [4.576, 6.472, 5.72], [4.576, 8.09, 8.009], [6.865, 9.708, 8.009], [6.865, 11.326, 5.72]]}, "structure_after_relaxing": {"cell_A": [[9.153, 0.0, 0.0], [0.0, 12.944, 0.0], [0.0, 0.0, 9.153]], "symbols": ["In", "As", "In", "Sb", "In", "Sb", "In", "As", "In", "Sb", "In", "Sb", "In", "Sb", "In", "Sb", "In", "Sb", "In", "Sb", "In", "Sb", "In", "Sb", "In", "Sb", "In", "Sb", "In", "Sb", "In", "Sb"], "positions_A": [[0.015, 0.111, 1.245], [0.023, 1.65, 3.451], [2.199, 3.236, 3.522], [2.272, 4.82, 1.157], [0.001, 0.089, 5.625], [0.018, 1.639, 7.996], [2.28, 3.318, 7.909], [2.269, 4.822, 5.698], [0.004, 6.471, 1.143], [0.015, 8.062, 3.453], [2.288, 9.708, 3.432], [2.268, 11.357, 1.161], [0.096, 6.384, 5.72], [0.015, 8.064, 7.987], [2.274, 9.732, 8.01], [2.268, 11.354, 5.705], [4.564, 0.027, 1.15], [4.563, 1.652, 3.449], [6.964, 3.154, 3.441], [6.88, 4.826, 1.166], [4.578, 0.001, 5.717], [4.554, 1.646, 7.994], [6.868, 3.236, 8.006], [6.877, 4.833, 5.703], [4.571, 6.445, 1.156], [4.56, 8.059, 3.452], [6.863, 9.684, 3.447], [6.885, 11.354, 1.161], [4.476, 6.361, 5.706], [4.559, 8.062, 7.989], [6.877, 9.708, 7.997], [6.887, 11.352, 5.706]]}}, "superlattice_before_relaxing": {"cell_A": [[9.153, 0.0, 0.0], [0.0, 12.944, 0.0], [0.0, 0.0, 36.781]], "symbols": ["Cd", "Se", "Cd", "Te", "Cd", "Te", "Cd", "Te", "Cd", "Te", "Cd", "Te", "Cd", "Te", "Cd", "Te", "Cd", "Te", "Cd", "Te", "Cd", "Te", "Cd", "Te", "Cd", "Te", "Cd", "Te", "Cd", "Te", "Cd", "Te", "Cd", "Se", "Cd", "Te", "Cd", "Te", "Cd", "Te", "Cd", "Te", "Cd", "Te", "Cd", "Te", "Cd", "Te", "Cd", "Te", "Cd", "Te", "Cd", "Te", "Cd", "Te", "Cd", "Te", "Cd", "Te", "Cd", "Te", "Cd", "Te", "In", "As", "In", "Sb", "In", "Sb", "In", "As", "In", "Sb", "In", "Sb", "In", "Sb", "In", "Sb", "In", "Sb", "In", "Sb", "In", "Sb", "In", "Sb", "In", "Sb", "In", "Sb", "In", "Sb", "In", "Sb", "In", "As", "In", "Sb", "In", "Sb", "In", "As", "In", "Sb", "In", "Sb", "In", "Sb", "In", "Sb", "In", "Sb", "In", "Sb", "In", "Sb", "In", "Sb", "In", "Sb", "In", "Sb", "In", "Sb", "In", "Sb"], "positions_A": [[0.0, 0.093, 1.251], [0.0, 1.613, 3.464], [2.192, 3.154, 3.464], [2.274, 4.817, 1.177], [0.0, 0.093, 5.677], [0.0, 1.599, 8.082], [2.282, 3.241, 8.082], [2.274, 4.817, 5.751], [0.0, 6.473, 1.153], [0.0, 8.084, 3.464], [2.29, 9.718, 3.464], [2.265, 11.351, 1.169], [0.0, 6.473, 5.775], [0.0, 8.088, 8.082], [2.28, 9.742, 8.082], [2.265, 11.351, 5.759], [4.576, 0.007, 1.16], [4.576, 1.624, 3.464], [6.961, 3.154, 3.464], [6.878, 4.817, 1.177], [4.576, 0.007, 5.767], [4.576, 1.612, 8.082], [6.871, 3.241, 8.082], [6.878, 4.817, 5.751], [4.576, 6.45, 1.162], [4.576, 8.08, 3.464], [6.863, 9.718, 3.464], [6.888, 11.351, 1.169], [4.576, 6.45, 5.765], [4.576, 8.085, 8.082], [6.873, 9.742, 8.082], [6.888, 11.351, 5.759], [0.0, 0.093, 10.488], [0.0, 1.613, 12.701], [2.192, 3.154, 12.701], [2.274, 4.817, 10.414], [0.0, 0.093, 14.914], [0.0, 1.599, 17.32], [2.282, 3.241, 17.32], [2.274, 4.817, 14.988], [0.0, 6.473, 10.39], [0.0, 8.084, 12.701], [2.29, 9.718, 12.701], [2.265, 11.351, 10.406], [0.0, 6.473, 15.012], [0.0, 8.088, 17.32], [2.28, 9.742, 17.32], [2.265, 11.351, 14.996], [4.576, 0.007, 10.398], [4.576, 1.624, 12.701], [6.961, 3.154, 12.701], [6.878, 4.817, 10.414], [4.576, 0.007, 15.004], [4.576, 1.612, 17.32], [6.871, 3.241, 17.32], [6.878, 4.817, 14.988], [4.576, 6.45, 10.399], [4.576, 8.08, 12.701], [6.863, 9.718, 12.701], [6.888, 11.351, 10.406], [4.576, 6.45, 15.002], [4.576, 8.085, 17.32], [6.873, 9.742, 17.32], [6.888, 11.351, 14.996], [0.015, 0.111, 19.719], [0.023, 1.65, 21.925], [2.199, 3.236, 21.996], [2.272, 4.82, 19.632], [0.001, 0.089, 24.099], [0.018, 1.639, 26.47], [2.28, 3.318, 26.383], [2.269, 4.822, 24.172], [0.004, 6.471, 19.617], [0.015, 8.062, 21.927], [2.288, 9.708, 21.906], [2.268, 11.357, 19.635], [0.096, 6.384, 24.194], [0.015, 8.064, 26.461], [2.274, 9.732, 26.484], [2.268, 11.354, 24.18], [4.564, 0.027, 19.624], [4.563, 1.652, 21.923], [6.964, 3.154, 21.915], [6.88, 4.826, 19.64], [4.578, 0.001, 24.191], [4.554, 1.646, 26.468], [6.868, 3.236, 26.48], [6.877, 4.833, 24.177], [4.571, 6.445, 19.63], [4.56, 8.059, 21.926], [6.863, 9.684, 21.921], [6.885, 11.354, 19.636], [4.476, 6.361, 24.181], [4.559, 8.062, 26.463], [6.877, 9.708, 26.471], [6.887, 11.352, 24.18], [0.015, 0.111, 28.872], [0.023, 1.65, 31.079], [2.199, 3.236, 31.149], [2.272, 4.82, 28.785], [0.001, 0.089, 33.253], [0.018, 1.639, 35.624], [2.28, 3.318, 35.537], [2.269, 4.822, 33.325], [0.004, 6.471, 28.77], [0.015, 8.062, 31.08], [2.288, 9.708, 31.06], [2.268, 11.357, 28.788], [0.096, 6.384, 33.348], [0.015, 8.064, 35.615], [2.274, 9.732, 35.638], [2.268, 11.354, 33.333], [4.564, 0.027, 28.777], [4.563, 1.652, 31.077], [6.964, 3.154, 31.068], [6.88, 4.826, 28.794], [4.578, 0.001, 33.344], [4.554, 1.646, 35.621], [6.868, 3.236, 35.634], [6.877, 4.833, 33.33], [4.571, 6.445, 28.784], [4.56, 8.059, 31.08], [6.863, 9.684, 31.074], [6.885, 11.354, 28.789], [4.476, 6.361, 33.334], [4.559, 8.062, 35.616], [6.877, 9.708, 35.624], [6.887, 11.352, 33.333]]}, "superlattice_after_relaxing": {"cell_A": [[9.153, 0.0, 0.0], [0.0, 12.944, 0.0], [0.0, 0.0, 36.781]], "symbols": ["Cd", "Se", "Cd", "Te", "Cd", "Te", "Cd", "Te", "Cd", "Te", "Cd", "Te", "Cd", "Te", "Cd", "Te", "Cd", "Te", "Cd", "Te", "Cd", "Te", "Cd", "Te", "Cd", "Te", "Cd", "Te", "Cd", "Te", "Cd", "Te", "Cd", "Se", "Cd", "Te", "Cd", "Te", "Cd", "Te", "Cd", "Te", "Cd", "Te", "Cd", "Te", "Cd", "Te", "Cd", "Te", "Cd", "Te", "Cd", "Te", "Cd", "Te", "Cd", "Te", "Cd", "Te", "Cd", "Te", "Cd", "Te", "In", "As", "In", "Sb", "In", "Sb", "In", "As", "In", "Sb", "In", "Sb", "In", "Sb", "In", "Sb", "In", "Sb", "In", "Sb", "In", "Sb", "In", "Sb", "In", "Sb", "In", "Sb", "In", "Sb", "In", "Sb", "In", "As", "In", "Sb", "In", "Sb", "In", "As", "In", "Sb", "In", "Sb", "In", "Sb", "In", "Sb", "In", "Sb", "In", "Sb", "In", "Sb", "In", "Sb", "In", "Sb", "In", "Sb", "In", "Sb", "In", "Sb"], "positions_A": [[0.008, 0.087, 1.156], [0.0, 1.507, 3.454], [2.196, 3.042, 3.424], [2.278, 4.758, 1.145], [0.001, 0.008, 5.676], [0.002, 1.511, 8.081], [2.279, 3.162, 8.057], [2.274, 4.721, 5.71], [0.003, 6.45, 1.124], [-0.007, 7.994, 3.484], [2.29, 9.61, 3.472], [2.267, 11.287, 1.189], [0.0, 6.381, 5.789], [-0.0, 8.0, 8.087], [2.28, 9.654, 8.072], [2.265, 11.263, 5.752], [4.566, 0.001, 1.083], [4.579, 1.515, 3.469], [6.96, 3.042, 3.466], [6.875, 4.763, 1.205], [4.576, -0.083, 5.782], [4.575, 1.53, 8.086], [6.874, 3.154, 8.072], [6.879, 4.725, 5.739], [4.574, 6.442, 1.115], [4.582, 7.988, 3.48], [6.861, 9.636, 3.439], [6.882, 11.288, 1.132], [4.576, 6.357, 5.778], [4.576, 7.997, 8.086], [6.873, 9.656, 8.065], [6.889, 11.264, 5.74], [0.001, 0.009, 10.49], [0.003, 1.524, 12.706], [2.194, 3.071, 12.693], [2.275, 4.727, 10.4], [0.001, -0.012, 14.91], [-0.003, 1.53, 17.32], [2.278, 3.209, 17.404], [2.276, 4.708, 15.0], [0.001, 6.385, 10.393], [0.002, 7.99, 12.706], [2.292, 9.624, 12.678], [2.266, 11.264, 10.392], [0.002, 6.363, 15.006], [-0.005, 8.042, 17.29], [2.278, 9.732, 17.364], [2.266, 11.252, 14.971], [4.577, -0.078, 10.4], [4.576, 1.535, 12.706], [6.96, 3.062, 12.679], [6.878, 4.731, 10.401], [4.578, -0.1, 14.997], [4.58, 1.546, 17.305], [6.876, 3.22, 17.359], [6.878, 4.716, 14.966], [4.576, 6.363, 10.402], [4.577, 7.985, 12.71], [6.863, 9.625, 12.683], [6.888, 11.263, 10.392], [4.575, 6.345, 15.007], [4.582, 8.036, 17.31], [6.877, 9.757, 17.396], [6.889, 11.25, 14.982], [0.011, 0.108, 19.837], [0.024, 1.76, 21.944], [2.198, 3.356, 22.024], [2.267, 4.854, 19.636], [0.0, 0.179, 24.105], [0.015, 1.729, 26.475], [2.278, 3.405, 26.404], [2.269, 4.92, 24.204], [-0.0, 6.483, 19.679], [0.02, 8.162, 21.921], [2.289, 9.82, 21.893], [2.266, 11.401, 19.588], [0.095, 6.481, 24.19], [0.015, 8.16, 26.46], [2.274, 9.828, 26.492], [2.27, 11.445, 24.183], [4.57, 0.025, 19.729], [4.562, 1.769, 21.928], [6.966, 3.272, 21.911], [6.885, 4.855, 19.587], [4.579, 0.098, 24.184], [4.556, 1.738, 26.467], [6.868, 3.331, 26.488], [6.877, 4.931, 24.186], [4.576, 6.44, 19.705], [4.556, 8.158, 21.92], [6.864, 9.777, 21.936], [6.889, 11.401, 19.642], [4.474, 6.46, 24.178], [4.56, 8.159, 26.461], [6.877, 9.803, 26.483], [6.885, 11.444, 24.194], [0.013, 0.2, 28.874], [0.02, 1.743, 31.076], [2.202, 3.325, 31.144], [2.271, 4.918, 28.792], [-0.001, 0.197, 33.257], [0.024, 1.686, 35.646], [2.28, 3.334, 35.432], [2.268, 4.929, 33.307], [0.002, 6.568, 28.77], [0.014, 8.158, 31.08], [2.289, 9.804, 31.078], [2.268, 11.449, 28.8], [0.096, 6.497, 33.358], [0.022, 8.084, 35.672], [2.274, 9.732, 35.566], [2.269, 11.46, 33.348], [4.565, 0.118, 28.776], [4.566, 1.741, 31.076], [6.962, 3.253, 31.086], [6.88, 4.92, 28.804], [4.579, 0.114, 33.36], [4.546, 1.696, 35.665], [6.866, 3.246, 35.564], [6.877, 4.944, 33.342], [4.571, 6.54, 28.78], [4.56, 8.153, 31.076], [6.861, 9.78, 31.086], [6.884, 11.446, 28.8], [4.472, 6.47, 33.338], [4.553, 8.089, 35.654], [6.877, 9.68, 35.522], [6.885, 11.456, 33.34]]}, "run_times": ["r²SCAN+rVV10 relaxation of a strained layer in VASP, 2 runs (32 atoms): 2,778 to 3,063 s each on 16 vCPUs (AMD EPYC).", "r²SCAN and HSE06 levels of a strained layer in VASP, 2 runs (32 atoms): 4,084 to 4,262 s each on 16 vCPUs (AMD EPYC).", "r²SCAN levels of a strained layer, without and with spin–orbit coupling, in VASP, 2 runs (32 atoms): 1,418 to 1,827 s each on 16 vCPUs (AMD EPYC).", "r²SCAN relaxation of the superlattice in VASP (128 atoms): 4,773 s on 60 vCPUs (AMD EPYC)."]}